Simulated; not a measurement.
{"formula": "MgBe2N2", "space_group": "P-3m1", "property": "Seebeck coefficient against doping and temperature", "of": {"carriers": "electrons"}, "method": {"name": "Boltzmann equation at a constant relaxation time, on r²SCAN's bands with spin–orbit coupling", "program": "The DFT code and BoltzTraP2 26.3.1", "known_error": "In our only tests with gaps over 1 eV in r²SCAN, on three oxides and TiCoSb, whose gaps reach 2.2 eV, it fell short of all 14 measured coefficients, typically by a third."}, "notes": ["BoltzTraP2 interpolated the bands from 331 k-points that symmetry leaves distinct, and misses further points near the edges by about 1 meV.", "Each mass is that of one parabolic band with as many electrons and the same conductivity or Seebeck coefficient.", "The values without an axis are for grains of all orientations side by side.", "While one sign of carrier conducts, the coefficient depends on how the relaxation time changes with energy, and not on its length. The second set of values has scattering in proportion to the density of states, which in doped crystals missed measurements by more, nearly always falling short, and sometimes had the wrong sign.", "The highest power factor is sought among the dopings of 10¹⁷ to 10²¹ per cm³ that give the coefficient the carriers' own sign, and leave the Fermi level within 0.5 eV of the gap.", "Doping only moves the Fermi level in the static crystal's bands, which is crude at 10²¹ per cm³. Phonon drag and polarons are left out, and whether the crystal can be so doped or so heated isn't calculated.", "The remaining notes are on the crystal's structure and ground state.", "The gap in r²SCAN is typically 20 to 30% too narrow, by our tests."], "values": {"net_doping_per_cm3": [1e+18, 1e+19, 1e+20, 1e+21], "seebeck_coefficient_microvolt_per_K": {"300 K": [-578, -380, -187, -46], "600 K": [-653, -455, -259, -87], "900 K": [-698, -500, -303, -121]}, "seebeck_coefficient_with_scattering_by_density_of_states_microvolt_per_K": {"300 K": [-552, -355, -166, -34], "600 K": [-628, -430, -234, -67], "900 K": [-670, -472, -275, -95]}, "seebeck_coefficient_by_axis_microvolt_per_K": {"a": {"300 K": [-577, -379, -185, -45], "600 K": [-651, -453, -257, -86], "900 K": [-696, -498, -301, -120]}, "c": {"300 K": [-587, -389, -196, -50], "600 K": [-664, -466, -269, -92], "900 K": [-708, -510, -312, -125]}}, "conductivity_over_relaxation_time_1e18_per_ohm_m_s": {"300 K": [0.046, 0.46, 4.7, 47], "600 K": [0.047, 0.47, 4.7, 46], "900 K": [0.046, 0.46, 4.6, 46]}, "conductivity_over_relaxation_time_by_axis_1e18_per_ohm_m_s": {"a": {"300 K": [0.059, 0.59, 5.9, 57], "600 K": [0.059, 0.59, 5.8, 57], "900 K": [0.058, 0.58, 5.8, 56]}, "c": {"300 K": [0.021, 0.21, 2.1, 25], "600 K": [0.022, 0.22, 2.3, 25], "900 K": [0.023, 0.23, 2.4, 25]}}, "fermi_level_above_the_conduction_band_bottom_eV": {"300 K": [-0.11, -0.05, 0.02, 0.2], "600 K": [-0.27, -0.15, -0.02, 0.19], "900 K": [-0.45, -0.27, -0.08, 0.18]}, "conductivity_mass_in_electron_masses": {"300 K": [0.61, 0.61, 0.61, 0.61], "600 K": [0.61, 0.61, 0.61, 0.61], "900 K": [0.61, 0.61, 0.61, 0.61]}, "seebeck_mass_in_electron_masses": {"300 K": [1.9, 1.9, 1.8, 1.5], "600 K": [1.7, 1.7, 1.7, 1.5], "900 K": [1.6, 1.6, 1.6, 1.5]}, "highest_power_factor_over_relaxation_time_1e10_W_per_m_K2_s": {"300 K": 17, "600 K": 41, "900 K": 69}, "doping_at_that_power_factor_per_cm3": {"300 K": 2e+20, "600 K": 4e+20, "900 K": 7e+20}, "seebeck_coefficient_at_that_power_factor_microvolt_per_K": {"300 K": -154, "600 K": -151, "900 K": -150}, "gap_of_these_bands_eV": 4.77}, "structure": {"cell": {"a": 2.939, "c": 5.06}, "sites": [["Mg", "1a", 0, 0, 0], ["Be", "2d", "1/3", "2/3", 0.3721], ["N", "2d", "1/3", "2/3", 0.7226]], "relaxed_in": "r²SCAN", "starting_structure": "a measured one from the Crystallography Open Database"}, "ground_state": {"method": "r²SCAN", "program": "dft", "energy_above_hull_meV_per_atom": 0, "magnetic_order": "none"}, "notes_on_the_results": {"notes": ["The bands have a gap of 4.77 eV, against a gap of 4.78 eV without spin–orbit coupling.", "Within 0.3 eV of their bottom, the conduction bands have minima at L (3 valleys). Valleys with a barrier of under 15 meV between them count as one."]}, "run_times": {"this_property": ["r²SCAN+SOC single point with band energies, 2 runs (5 atoms, 320 k-points): 10 s (bands at 57 k-points) and 14 s (bands at 147 k-points) on 4 vCPUs (AMD EPYC).", "r²SCAN+SOC single point with band energies (5 atoms, 320 k-points, bands at 167 k-points): 5 s on 16 vCPUs (AMD EPYC).", "BoltzTraP2, band interpolation and Boltzmann transport (5 atoms, 5 bands, 331 irreducible k-points): 12 s on 4 vCPUs (AMD EPYC).", "BoltzTraP2, band interpolation and search for valleys (5 atoms, 5 bands, 331 irreducible k-points): 10 s on 4 vCPUs (AMD EPYC).", "Together these used 4.4 vCPU-minutes."]}}